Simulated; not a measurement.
{"subject": "A step of wet etching: the Si–Si bond of Si(OH)₃–SiH₃, attacked in water by H₂F₃⁻, with 3 further water molecules", "context": "The cluster is a free molecule that stands for one site of silicon, with no lattice to hold it. The etchant is met in concentrated HF. Clusters and etchants are crossed systematically, so this needn't be a workable etch, and one step's rate isn't a film's etch rate.", "cluster_smiles": "O[Si:1](O)(O)[SiH3:2]", "etchant_smiles": "[F-:3].F.F", "numbered_atoms": "1 is the centre, 2 leaves it, and 3 or an atom like it attacks. Protons on N, O, S and halogens are free to move, so the names are of the starting forms.", "total_charge": -1, "method": {"search": "A learned potential (OrbMol-v2), with a correction for the solvent that we fitted to DFT, searched at random for the complexes, intermediates and saddles, with protons passing directly or by way of the other molecules. It kept only paths on which the named etchant breaks the named bond, though a water may bind the centre too, and which leave the cluster's other bonds whole. So an attack by another of the molecules, on another bond or on a capping group may be faster. Most of that search ran on a quicker network that we taught to copy the potential, which then refined the lowest. All structures are closed shells, so no path by way of radicals, or of the solid's own electrons and holes, was searched.", "structures_and_vibrations": "B3LYP-D4 in PySCF, in a C-PCM continuum of water with SMD's radii (but at least 2 Å for metals), then converged the lowest candidates, followed each saddle downhill to both its ends by relaxations in short steps, and gave the vibrations, by differences of its forces. Its basis is def2-SVP on H to F, and def2-TZVP on heavier atoms without the main groups' f functions, with diffuse functions on N, chalcogens and halogens. Every structure, vibration and energy here is from DFT or beyond. ", "energies": "Final energies are single points by PySCF, in the def2-TZVPD basis with density fitting, in SMD's continuum of water at 25 °C, with SMD18's radii for Br and I and at least 2 Å for each metal. Elements past Kr have def2's scalar-relativistic core potentials, and there is no other relativity, no spin–orbit coupling and no counterpoise correction. The second continuum is C-PCM, with 1.2 times the van der Waals radii (1.32 Å for H, and at least 2.4 Å for metals) and no surface tensions. The values in a vacuum are on the same structures. There most ions with two or more negative charges don't bind their last electrons, which only the basis holds in. CCSD(T) is a composite estimate of its basis limit in a vacuum, with ωB97M-V's solvation energy added: Hartree–Fock in quadruple zeta, MP2's correlation extrapolated from triple and quadruple zeta (both by PySCF), and Psi4's DLPNO-CCSD(T) less its local MP2 in triple zeta, with its normal cut-offs, but for a tight one on pairs and looser ones on triples. The bases are jun-cc-pV(n+d)Z for H, B to F and Al to Cl, cc-pwCVnZ for the d block, and aug-cc-pwCVnZ less its highest diffuse shell for the heavier p block, with core potentials from Cu on. The d block's outer cores and the heavier p block's d shells are correlated, and other cores are frozen. On 14 small reactions of ours, the local approximation was 0.014 eV (0.6% of their mean size) from canonical CCSD(T) on average, and at most 0.04 eV (3%), and bound every complex a little too weakly.", "charges_and_bond_orders": "Charges, Wiberg's bond orders (both in intrinsic atomic orbitals) and frontier levels are ωB97M-V's in SMD. Atoms are numbered by their lines in that point's own structure, and angles are in degrees.", "free_energies": "A free energy adds to each method's energy the zero-point and thermal terms of a rigid rotor and harmonic oscillator, with Grimme's free-rotor entropy for soft modes, at 1 mol/L. Each state is the lowest arrangement that was found for it, with no symmetry number or entropy of conformers, so values are for one bond. Changes of conformer and of hydrogen bonds, the moves of protons away from an intermediate's centre or within the reactants' and products' complexes, and a metal's uptake of water are all taken to be fast.", "barriers_and_rates": "The barrier is the largest rise in free energy along the path, from the separate reactants, their complex, or any intermediate that is reached before that rise's top. B3LYP-D4, with estimated thermal terms, judges which minima off the path are so reached. But where such a minimum seemed deep enough to raise the barrier, and its way in lay within about 30 kJ/mol of that top, ωB97M-V at 25 °C settles it for all methods. Every method's barrier is along the path that is lowest by ωB97M-V, which needn't be its own lowest. Rates are Eyring's, with no tunnelling or recrossing. The continuum is that of pure water at 25 °C at every temperature, which is a rough stand-in for a hot or concentrated bath, and its own entropy is counted in the energy. Bringing molecules together costs a gas's entropy here, so a barrier from the separate reactants probably grows too fast with temperature, by roughly 15 kJ/mol in 100 K, and these rates give no reliable activation energy."}, "known_errors": "These calculations missed their check against measurements, in every method. On 31 measured rates of molecules in water, ωB97M-V's barriers are 13 kJ/mol (17%) off on average, which is over a hundredfold in rate. It orders 49 of 53 clearly different pairs of molecules' rates rightly, but its differences are about as far off as the measured ones are large. Against 19 etch rates of Si, Ge and their compounds, each taken as one site's barrier, it's 27 kJ/mol (30%) off, and orders only 16 of 21 clear pairs rightly, so it doesn't predict selectivities. Its 22 activation energies are 30 kJ/mol (51%) too low on average. No molecule tested an oxidation, fluoride's attack on Si, or any bond of Si or Ge but Si–O, and nothing tested HfO₂, ZrO₂, a low-k film or any III–V compound but AlN. For Si–Si and Si–H bonds, ωB97M-V's barriers are 4 kJ/mol (5%) off on average against five etch rates of silicon, in baths with no oxidant. In our own tests, three new searches in place of the one, with an earlier and less thorough way of following them up, moved 102 barriers by 4 kJ/mol (6%) on average, 13 of them by over 10, and by at most 26. Converging and vibrating the structures again in a triple-zeta basis on every atom moved 21 smaller cases' barriers by 1.2 kJ/mol (1.4%) on average, and by at most 4. The forces leave out the grid's response. Adding it, on a finer grid, moved 34 structures' free energies by 0.3 kJ/mol on average (0.4% of a typical barrier), and by at most 3.", "separate_reactants": {"about": "The zero of every level is the cluster alone at 1 mol/L, and the etchant together with its waters at 1 mol/L, each in the continuum.", "cluster": {"centre": "Si2", "centre's_charge": 1.56, "centre's_neighbours": [{"atoms": "Si2–Si5", "group": "SiH₃, which leaves", "length_ang": 2.341, "bond_order": 0.9, "charge": 0.3}, {"atoms": "Si2–O1", "group": "OH", "length_ang": 1.649, "bond_order": 0.74, "charge": -0.91, "hydrogen_bonds_accepted": 0, "angle_from_the_leaving_atom": 114}, {"atoms": "Si2–O3", "group": "OH", "length_ang": 1.648, "bond_order": 0.76, "charge": -0.91, "hydrogen_bonds_accepted": 0, "angle_from_the_leaving_atom": 105}, {"atoms": "Si2–O4", "group": "OH", "length_ang": 1.649, "bond_order": 0.74, "charge": -0.91, "hydrogen_bonds_accepted": 0, "angle_from_the_leaving_atom": 114}], "highest_filled_eV": -10.131, "lowest_empty_eV": 0.69}, "etchant_with_its_waters": {"molecules": "HF₂⁻ + HF + 3 H₂O", "highest_filled_eV": -11.493}}, "mechanism": "associative: the centre takes a new group, and the bond breaks afterwards", "lowest_path_found": [{"point": "the reactants' complex", "molecules": "Si₂H₆O₃ + HF₂⁻ + HF + 3 H₂O", "free_energy_at_25_C_kJ_per_mol": {"ωB97M-V": 10.2, "PBE0-D3(BJ)": 7.9, "r²SCAN-D4": -0.4, "LC-ωPBE-D3(BJ)": 16.5, "CCSD(T)": 14.3, "ωB97M-V in C-PCM": 12.5}, "energy_without_thermal_terms_by_ωB97M-V_kJ_per_mol": -58.4, "centre": "Si2", "centre's_charge": 1.54, "centre's_neighbours": [{"atoms": "Si2–Si5", "group": "SiH₃, which leaves", "length_ang": 2.341, "bond_order": 0.91, "charge": 0.3}, {"atoms": "Si2–O1", "group": "OH", "length_ang": 1.661, "bond_order": 0.71, "charge": -0.91, "hydrogen_bonds_accepted": 1, "angle_from_the_leaving_atom": 111}, {"atoms": "Si2–O3", "group": "OH", "length_ang": 1.635, "bond_order": 0.79, "charge": -0.93, "hydrogen_bonds_accepted": 0, "angle_from_the_leaving_atom": 107}, {"atoms": "Si2–O4", "group": "OH", "length_ang": 1.643, "bond_order": 0.76, "charge": -0.94, "hydrogen_bonds_accepted": 0, "angle_from_the_leaving_atom": 111}]}, {"point": "saddle 1", "what": "Between the two ends of its descents, Si2–F7 forms.", "unstable_mode_per_cm": "40i", "that_mode_mostly_changes": ["Si2–F7"], "free_energy_at_25_C_kJ_per_mol": {"ωB97M-V": 50.9, "PBE0-D3(BJ)": 53.5, "r²SCAN-D4": 46.8, "LC-ωPBE-D3(BJ)": 54.8, "CCSD(T)": 57.5, "ωB97M-V in C-PCM": 54.4}, "energy_without_thermal_terms_by_ωB97M-V_kJ_per_mol": -16.2, "centre": "Si2", "centre's_charge": 1.54, "centre's_neighbours": [{"atoms": "Si2–Si5", "group": "SiH₃, which leaves", "length_ang": 2.337, "bond_order": 0.9, "charge": 0.3}, {"atoms": "Si2–O1", "group": "OH", "length_ang": 1.653, "bond_order": 0.74, "charge": -0.92, "hydrogen_bonds_accepted": 0, "angle_from_the_leaving_atom": 114}, {"atoms": "Si2–O3", "group": "OH", "length_ang": 1.661, "bond_order": 0.73, "charge": -0.89, "hydrogen_bonds_accepted": 1, "angle_from_the_leaving_atom": 106}, {"atoms": "Si2–O4", "group": "OH", "length_ang": 1.667, "bond_order": 0.69, "charge": -0.9, "hydrogen_bonds_accepted": 1, "angle_from_the_leaving_atom": 115}, {"atoms": "Si2–F7", "group": "F", "length_ang": 2.641, "bond_order": 0.08, "charge": -0.74, "hydrogen_bonds_accepted": 2, "angle_from_the_leaving_atom": 77}]}, {"point": "intermediate 1", "what": "an adduct", "molecules": "Si₂H₆O₃F⁻ + 2 HF + 3 H₂O", "free_energy_at_25_C_kJ_per_mol": {"ωB97M-V": 33.2, "PBE0-D3(BJ)": 38.3, "r²SCAN-D4": 28.7, "LC-ωPBE-D3(BJ)": 40.9, "CCSD(T)": 36.0, "ωB97M-V in C-PCM": 35.3}, "energy_without_thermal_terms_by_ωB97M-V_kJ_per_mol": -37.3, "centre": "Si2", "centre's_charge": 1.56, "centre's_neighbours": [{"atoms": "Si2–Si5", "group": "SiH₃, which leaves", "length_ang": 2.355, "bond_order": 0.86, "charge": 0.25}, {"atoms": "Si2–O1", "group": "OH", "length_ang": 1.697, "bond_order": 0.67, "charge": -0.88, "hydrogen_bonds_accepted": 1, "angle_from_the_leaving_atom": 119}, {"atoms": "Si2–O3", "group": "OH", "length_ang": 1.681, "bond_order": 0.71, "charge": -0.92, "hydrogen_bonds_accepted": 0, "angle_from_the_leaving_atom": 122}, {"atoms": "Si2–O4", "group": "OH", "length_ang": 1.796, "bond_order": 0.49, "charge": -0.82, "hydrogen_bonds_accepted": 2, "angle_from_the_leaving_atom": 95}, {"atoms": "Si2–F7", "group": "F", "length_ang": 1.773, "bond_order": 0.45, "charge": -0.67, "hydrogen_bonds_accepted": 0, "angle_from_the_leaving_atom": 87}]}, {"point": "saddle 2", "what": "Between the two ends of its descents, Si2–Si5 breaks, H12 moves from O1 to Si5, H18 moves from F7 to O11, H22 moves from F6 to O10 and H24 moves from O11 to O1.", "unstable_mode_per_cm": "64i", "that_mode_mostly_changes": ["Si2–Si5", "Si5–H12"], "free_energy_at_25_C_kJ_per_mol": {"ωB97M-V": 50.4, "PBE0-D3(BJ)": 54.8, "r²SCAN-D4": 47.4, "LC-ωPBE-D3(BJ)": 76.4, "CCSD(T)": 57.5, "ωB97M-V in C-PCM": 53.8}, "energy_without_thermal_terms_by_ωB97M-V_kJ_per_mol": -7.4, "centre": "Si2", "centre's_charge": 1.95, "centre's_neighbours": [{"atoms": "Si2–Si5", "group": "SiH₃, which leaves", "length_ang": 3.353, "bond_order": 0.15, "charge": -0.3}, {"atoms": "Si2–O1", "group": "OH", "length_ang": 1.642, "bond_order": 0.72, "charge": -0.88, "hydrogen_bonds_accepted": 1, "angle_from_the_leaving_atom": 79}, {"atoms": "Si2–O3", "group": "OH", "length_ang": 1.63, "bond_order": 0.77, "charge": -0.9, "hydrogen_bonds_accepted": 0, "angle_from_the_leaving_atom": 81}, {"atoms": "Si2–O4", "group": "OH", "length_ang": 1.642, "bond_order": 0.73, "charge": -0.87, "hydrogen_bonds_accepted": 1, "angle_from_the_leaving_atom": 76}, {"atoms": "Si2–F8", "group": "F", "length_ang": 1.616, "bond_order": 0.6, "charge": -0.58, "hydrogen_bonds_accepted": 1, "angle_from_the_leaving_atom": 176}], "other_changing_bonds": [{"atoms": "Si5–H12", "length_ang": 2.706, "bond_order": 0.05}, {"atoms": "F6–H22", "length_ang": 1.041, "bond_order": 0.52}, {"atoms": "F7–H18", "length_ang": 1.066, "bond_order": 0.49}, {"atoms": "O10–H22", "length_ang": 1.355, "bond_order": 0.3}, {"atoms": "O11–H18", "length_ang": 1.31, "bond_order": 0.34}]}, {"point": "the products' complex", "molecules": "SiH₃O₃F + HF₂⁻ + SiH₄ + 3 H₂O", "free_energy_at_25_C_kJ_per_mol": {"ωB97M-V": -128.1, "PBE0-D3(BJ)": -105.6, "r²SCAN-D4": -124.4, "LC-ωPBE-D3(BJ)": -107.9, "CCSD(T)": -126.6, "ωB97M-V in C-PCM": -123.5}, "energy_without_thermal_terms_by_ωB97M-V_kJ_per_mol": -185.4, "centre": "Si2", "centre's_charge": 1.98, "centre's_neighbours": [{"atoms": "Si2–Si5", "group": "SiH₄, which leaves", "length_ang": 4.215, "bond_order": 0, "charge": 0.58}, {"atoms": "Si2–O1", "group": "OH", "length_ang": 1.619, "bond_order": 0.79, "charge": -0.95, "hydrogen_bonds_accepted": 0}, {"atoms": "Si2–O3", "group": "OH", "length_ang": 1.622, "bond_order": 0.77, "charge": -0.94, "hydrogen_bonds_accepted": 0}, {"atoms": "Si2–O4", "group": "OH", "length_ang": 1.622, "bond_order": 0.78, "charge": -0.95, "hydrogen_bonds_accepted": 0}, {"atoms": "Si2–F7", "group": "F", "length_ang": 1.615, "bond_order": 0.6, "charge": -0.6, "hydrogen_bonds_accepted": 0}]}], "barrier": {"at_25_C_kJ_per_mol": {"ωB97M-V": 50.9, "PBE0-D3(BJ)": 54.8, "r²SCAN-D4": 47.8, "LC-ωPBE-D3(BJ)": 76.4, "CCSD(T)": 57.5, "ωB97M-V in C-PCM": 54.4}, "range_over_the_methods_kJ_per_mol": 28.6, "that_range_as_percent_of_ωB97M-V's_barrier": 56, "by_ωB97M-V_it_runs": "from the separate reactants to saddle 1", "its_parts_by_ωB97M-V_kJ_per_mol": {"energy_in_a_vacuum": -56.8, "the_continuum": 40.6, "zero_point_energy": 11.9, "thermal_enthalpy": -1.4, "minus_T_times_entropy": 56.6}, "the_same_rise_by_the_structures'_B3LYP-D4_kJ_per_mol": 53.4}, "rates": [{"celsius": 25, "barrier_by_ωB97M-V_kJ_per_mol": 50.9, "log10_of_the_rate_per_second_with_1_mol_per_L_of_etchant": {"ωB97M-V": 3.9, "PBE0-D3(BJ)": 3.2, "r²SCAN-D4": 4.4, "LC-ωPBE-D3(BJ)": -0.6, "CCSD(T)": 2.7, "ωB97M-V in C-PCM": 3.3}, "log10_of_the_dilute_rate_constant_from_the_separate_reactants_by_ωB97M-V_L_per_mol_s": 3.9}, {"celsius": 80, "barrier_by_ωB97M-V_kJ_per_mol": 61.7, "log10_of_the_rate_per_second_with_1_mol_per_L_of_etchant": {"ωB97M-V": 3.7, "PBE0-D3(BJ)": 3.3, "r²SCAN-D4": 4.3, "LC-ωPBE-D3(BJ)": 0.1, "CCSD(T)": 2.8, "ωB97M-V in C-PCM": 3.2}}], "net_reaction": {"about": "That bond's reaction with the neutral reagent, between separate molecules in the continuum with no explicit water, each at 1 mol/L but for water, which is pure. Against eight measured equilibria, ωB97M-V's net reactions are 28 kJ/mol (109%) too favourable for the four in which HF replaces a borate's OH, and 6 (47%) off on average for the rest. Against the NBS tables (Wagman et al., J. Phys. Chem. Ref. Data 11, Suppl. 2, 1982), ωB97M-V in SMD hydrates a lone HF 14 kJ/mol (43%) too weakly, and a water 4 kJ/mol (16%) too strongly, which by itself makes the side with HF too high.", "smiles": "F + O[Si](O)(O)[SiH3] >> O[Si](O)(O)F + [SiH4]", "free_energy_at_25_C_kJ_per_mol": {"ωB97M-V": -163.8, "PBE0-D3(BJ)": -142.8, "r²SCAN-D4": -160.7, "LC-ωPBE-D3(BJ)": -148.9, "CCSD(T)": -160.9, "ωB97M-V in C-PCM": -165.5}, "energy_without_thermal_terms_by_ωB97M-V_kJ_per_mol": -155.5}, "other_saddles_or_held_points": {"about": "These are the structures' own B3LYP-D4 energies, with no thermal terms, above the reactants' complex. None is on the paths above.", "list": [{"between": ["the products' complex", "an intermediate with the bond broken and a new group on the centre"], "is_a_saddle": true, "energy_kJ_per_mol": 68.2, "changing_bonds_ang": ["O–H 1.20", "Si–H 1.88"]}, {"between": ["intermediate 1", "an intermediate with the bond broken and a new group on the centre"], "is_a_saddle": true, "energy_kJ_per_mol": 92.5, "changing_bonds_ang": ["Si–Si 3.15"]}]}, "starts_in_the_search": 8090, "series": ["Si–SiH₃, with OH or SiH₃ on the centre, in which what changes is the number of SiH₃ groups on the centre", "Si–SiH₃, with H or OH on the centre, in which what changes is the number of OH groups on the centre", "Si–SiH₃, with OH or F on the centre, in which what changes is the number of F groups on the centre", "M(OH)₃–M′H₃, in which what changes is the elements M and M′", "Si(OH)₃ bound to a larger piece of Si or SiGe, in which what changes is the group that leaves", "Si(OH)₃ bound to a substituted Si, in which what changes is the group that leaves", "Si(OH)₃ bound to a dopant, in which what changes is the group that leaves", "Si(OH)₃–SiH₃ with each etchant"], "structures_ang": {"the separate cluster": ["O -1.732 -1.015 0.006", "Si -0.203 -0.495 -0.323", "O 0.936 -1.598 0.124", "O -0.298 -0.325 -1.960", "Si 0.374 1.481 0.791", "H -1.951 -1.254 0.920", "H 0.886 -2.505 -0.220", "H 0.492 -0.037 -2.441", "H 0.319 1.281 2.263", "H -0.574 2.564 0.421", "H 1.750 1.904 0.418"], "the reactants' complex": ["O -1.439 0.595 -0.522", "Si -1.254 -0.708 0.491", "O -0.883 -0.128 1.975", "O -0.058 -1.680 -0.078", "Si -3.253 -1.907 0.709", "F -0.963 0.050 -3.129", "F 3.291 -0.123 0.750", "F 0.952 -1.046 -2.447", "O 1.456 1.219 2.220", "O 0.643 2.463 -0.176", "O 2.444 0.776 -1.276", "H -1.405 0.441 -1.494", "H -0.024 0.352 2.109", "H 0.357 -1.495 -0.958", "H -3.717 -2.366 -0.628", "H -4.322 -1.062 1.305", "H -3.072 -3.105 1.572", "H 2.923 0.256 -0.180", "H -0.074 -0.456 -2.872", "H 1.760 1.515 3.091", "H 2.198 0.706 1.826", "H 0.913 2.241 0.741", "H -0.166 1.924 -0.314", "H 1.913 0.087 -1.755", "H 1.779 1.451 -0.960"], "saddle 1": ["O 0.206 -3.076 0.953", "Si 0.233 -1.768 -0.058", "O 0.790 -2.323 -1.521", "O 1.383 -0.664 0.430", "Si -1.884 -0.878 -0.489", "F 0.431 2.839 3.990", "F -0.433 -0.690 2.260", "F -0.109 2.923 -0.165", "O -0.862 1.785 2.254", "O 1.486 1.493 -1.233", "O 0.726 -0.097 -3.318", "H -0.059 -2.815 1.853", "H 1.657 -2.758 -1.561", "H 1.091 -0.350 1.316", "H -1.892 0.598 -0.354", "H -2.888 -1.454 0.441", "H -2.317 -1.205 -1.877", "H -0.701 0.779 2.239", "H 0.566 2.307 -0.665", "H -0.604 2.132 1.374", "H -0.109 2.388 3.242", "H 1.575 0.742 -0.594", "H 1.156 1.053 -2.059", "H -0.185 -0.014 -3.638", "H 0.743 -0.945 -2.823"], "intermediate 1": ["O -0.704 1.057 -1.151", "Si 0.849 0.383 -1.262", "O 2.151 1.197 -0.578", "O 0.620 -0.425 0.325", "Si 1.134 -1.610 -2.484", "F 2.461 -1.678 1.267", "F 1.102 1.240 -2.794", "F -1.796 -0.648 3.200", "O -1.607 -1.964 0.781", "O -1.456 2.728 0.895", "O -0.187 0.960 2.488", "H -0.948 1.540 -1.956", "H 2.600 1.778 -1.208", "H -1.237 2.141 0.130", "H 0.938 -2.865 -1.702", "H 2.507 -1.685 -3.067", "H 0.191 -1.678 -3.639", "H 1.689 -1.150 0.863", "H -1.088 0.084 2.913", "H -2.359 -1.729 0.217", "H -1.809 -1.560 1.652", "H -2.421 2.697 0.972", "H -0.690 1.697 2.047", "H -0.178 -1.006 0.379", "H 0.237 0.495 1.714"], "saddle 2": ["O 0.697 -1.627 0.222", "Si 1.612 -0.315 -0.152", "O 3.227 -0.495 -0.029", "O 1.002 1.136 0.315", "Si 1.862 -0.375 3.191", "F -1.809 2.085 -2.739", "F -3.045 0.000 0.435", "F 1.410 -0.226 -1.752", "O -1.172 -0.556 -3.149", "O -1.523 2.066 -0.361", "O -1.876 -1.660 -0.799", "H 0.765 -1.817 1.181", "H 3.530 -0.654 0.883", "H 1.062 1.318 1.271", "H 3.145 -0.259 4.000", "H 0.978 -0.983 4.269", "H 1.395 1.075 3.353", "H -2.531 -0.756 -0.114", "H -0.214 -0.535 -2.991", "H -2.116 1.360 -0.006", "H -1.440 0.387 -3.094", "H -1.680 2.089 -1.706", "H -0.609 1.765 -0.145", "H -0.986 -1.747 -0.382", "H -1.684 -1.276 -1.702"], "the products' complex": ["O 1.008 -0.680 1.576", "Si -0.605 -0.566 1.646", "O -1.268 0.058 0.304", "O -1.230 -1.983 2.130", "Si -0.904 3.372 0.171", "F -0.390 -0.861 -1.956", "F -1.044 0.460 2.813", "F 0.401 -3.009 -1.640", "O -0.577 -4.105 0.638", "O 2.476 1.077 0.242", "O 1.486 0.992 -2.292", "H -2.238 3.042 0.726", "H -0.954 -0.276 -0.580", "H 2.300 1.963 0.595", "H -0.759 2.806 -1.191", "H 0.163 2.849 1.056", "H -0.773 4.850 0.088", "H 0.043 -2.031 -1.791", "H -1.013 -2.794 1.592", "H -0.235 -3.748 -0.214", "H -1.349 -4.638 0.395", "H 2.127 1.099 -0.688", "H 1.544 0.002 1.076", "H 1.010 1.816 -2.480", "H 0.778 0.306 -2.215"]}, "run_times": ["search by a learned potential (OrbMol-v2) plus a model of solvation (25 atoms): 694 s on 32 vCPUs (AMD EPYC).", "convergence of saddles, with the descents to their ends, by B3LYP-D4 in C-PCM water, in PySCF, 4 runs (25 atoms): 503 to 1,254 s each on 8 vCPUs (AMD EPYC).", "relaxation of the lowest candidates by B3LYP-D4 in C-PCM water, in PySCF, 3 runs (25 atoms): 283 to 370 s each on 8 vCPUs (AMD EPYC).", "vibrations by B3LYP-D4 in C-PCM water, in PySCF, 5 runs (25 atoms): 645 to 1,169 s each on 16 vCPUs (AMD EPYC, Intel Xeon).", "search by a learned potential (OrbMol-v2) plus a model of solvation, 2 runs (11 to 14 atoms): 36 to 416 s each on 16 vCPUs (AMD EPYC).", "relaxation of the lowest candidates by B3LYP-D4 in C-PCM water, in PySCF, 5 runs (2 to 14 atoms): 12 to 109 s each on 4 vCPUs (AMD EPYC).", "vibrations by B3LYP-D4 in C-PCM water, in PySCF, 5 runs (2 to 14 atoms): 7 to 177 s each on 4 vCPUs (AMD EPYC).", "search by a learned potential (OrbMol-v2) plus a model of solvation, 3 runs (2 to 8 atoms): 11 to 142 s each on 4 vCPUs (AMD EPYC).", "def2-TZVPD single points in PySCF, in four functionals in SMD water, and in ωB97M-V also in C-PCM and a vacuum, 10 runs (2 to 25 atoms): 11 to 861 s each on 4 vCPUs (AMD EPYC, Intel Xeon)."]}